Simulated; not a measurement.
{"formula": "La2YCu", "space_group": "P4mm", "property": "plasma frequency and Fermi velocity", "method": {"name": "r²SCAN", "program": "The DFT code and BoltzTraP2 26.3.1", "known_error": "In our tests on 28 metals, its plasma frequencies missed the measured ones by 13% in the median and were mostly too high, most of all in the magnets Fe and FeSn, at 1.7 and 2.6 times the measured."}, "notes": ["BoltzTraP2 interpolated the bands from 242 irreducible k-points. The sums over the Fermi surface are at 300 K, without spin–orbit coupling. The plasma frequency is Drude's, unscreened. All electrons are taken to have one mean free path λ, which isn't calculated. Correlations that make electrons heavier are left out.", "These are the figures of the magnetic order that is given, and can change much with that order."], "caution": "The crystal's structure or ground state is in some doubt; see the notes after the results.", "structure": {"cell": {"a": 3.627, "c": 8.912}, "sites": [["La", "1a", 0, 0, 0], ["La", "1b", 0.5, 0.5, 0.312], ["Y", "1a", 0, 0, 0.6104], ["Cu", "1b", 0.5, 0.5, 0.782]], "relaxed_in": "r²SCAN", "starting_structure": "a calculated one from the Alexandria database"}, "values": {"plasma_frequency_eV": 3.11, "rms_fermi_velocity_1e5_m_per_s": 3.39, "resistivity_times_mean_free_path_1e-16_ohm_m2": 18.5, "lowest_plasma_frequency_eV": 1.33, "highest_plasma_frequency_eV": 3.69, "resistivity_times_mean_free_path_along_best_axis_1e-16_ohm_m2": 13.3, "resistivity_times_mean_free_path_along_worst_axis_1e-16_ohm_m2": 85.4}, "ground_state": {"method": "r²SCAN", "program": "dft", "energy_above_hull_meV_per_atom": 55, "magnetic_order": "antiferromagnetic"}, "notes_on_the_results": {"notes": ["The plasma frequency is 3.69 eV in the ab plane and 1.33 along c, with a root mean square of 3.11. On their own k-mesh, these sums have 0.94 states per eV and atom at the Fermi level.", "The resistivity times λ is 13.3 × 10⁻¹⁶ Ω m² in the ab plane and 85.4 along c, with a harmonic mean of 18.5.", "The remaining notes are on the crystal's structure and ground state.", "Only some starts reach its moments, and DFT often gives such a metal moments that the real one lacks, so this one's may not be real.", "Against the structure on which the magnetic orders were first compared, the lowest one's relaxation strains the crystal by up to 2.6% and shifts atoms by up to 0.08 Å."]}, "run_times": {"this_property": ["r²SCAN single point with band energies, 5 runs (8 atoms, 1,024 k-points, spin-polarised): from 56 s (bands at 242 k-points) to 1.7 min (bands at 320 k-points) on 16 vCPUs (AMD EPYC), summing to 6.3 min.", "BoltzTraP2, band interpolation and Boltzmann transport, 3 runs (8 atoms, 18 bands): from 5 s (45 irreducible k-points) to 6 s (242 irreducible k-points) on 4 vCPUs (Intel Xeon), summing to 17 s.", "Together these used 1.7 vCPU-hours."]}}